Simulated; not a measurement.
{"formula": "CePt4In", "space_group": "F-43m", "property": "magnetic ground state among collinear orders", "method": {"name": "r²SCAN", "program": "dft", "known_error": "On compounds of Ce, Yb and the actinides in our tests, it told rightly whether a magnet has a net moment or is an antiferromagnet in 29 of 41, and gave moments to 30 of 43 that have no magnetic order."}, "notes": ["The values leave out spin–orbit coupling.", "r²SCAN leaves the 4f electron of trivalent Ce at the Fermi level, which can make an insulator a metal. A partly filled 4f shell has several states in r²SCAN, and a calculation can end in one that is up to 0.1 eV per atom above the lowest."], "caution": "Some of these results are doubtful; see the notes after them.", "structure": {"cell": {"a": 7.621}, "sites": [["Ce", "4a", 0, 0, 0], ["Pt", "16e", 0.6244, 0.6244, 0.6244], ["In", "4c", 0.25, 0.25, 0.25]], "relaxed_in": "r²SCAN", "starting_structure": "a calculated one from the Materials Project"}, "values": {"magnetic_order": "none", "kind_of_order_is_decided_in_this_method": false, "net_moment_μB_per_formula_unit": 0.0, "list_of_orders": [{"order": "spins opposed in 2/3 of the Ce–Ce pairs at 5.39 Å (0.8 μB on Ce)", "energy_meV_per_magnetic_atom": -82}, {"order": "parallel spins (0.2 μB on Ce)", "energy_meV_per_magnetic_atom": -1.2}, {"order": "spins opposed in half of the Ce–Ce pairs at 5.39 Å (0.4 μB on Ce)", "energy_meV_per_magnetic_atom": -1.1}, {"order": "no moments", "energy_meV_per_magnetic_atom": 0}]}, "ground_state": {"method": "r²SCAN", "program": "dft", "energy_above_hull_meV_per_atom": 7}, "notes_on_the_results": {"notes": ["By their coarse meshes of k-points, the list's energies can be several meV off.", "A rougher run with a net moment of 1 μB held in the primitive cell lay 13.4 meV per atom lower, so a state with moments probably lies lower. In the run that had moments, the largest on an atom was 0.85 μB.", "This is the lowest state found from five collinear starts. The list's distances and energies, per Ce, are from rougher runs with fewer k-points, on the structure relaxed from parallel spins. With the two compared states relaxed and with the full k-points, the lowest of them loses its moments."]}}